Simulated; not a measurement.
{"formula": "RhSb2", "space_group": "P2_1/c", "property": "point defect", "of": {"defect": "Te on Sb's site", "site": ["Sb", "4e", 0.349, 0.6357, 0.1274]}, "method": {"name": "r²SCAN supercell at one k-point, searched from several starting structures in PBEsol, corrected for its size, and set against HSE06's band edges", "program": "VASP 6.6.1, with our DFT code for the band edges and the permittivity, and pydefect 0.10.1 for the correction", "known_error": "Twenty donors' levels were 0.15 eV from measured ones on average, but the seven deeper than 0.1 eV were 0.4 off and the worst 1.4; formation energies were 0.5 eV off for Schottky and Frenkel pairs, nearly all in halides, and a like calculation of neutral oxygen vacancies was 0.8 eV off; those tests had no host whose gap r²SCAN closes."}, "notes": ["This method can miss carriers that trap themselves on low-spin Co in its oxides, so it may miss one on Rh here, and a shallow level may in truth be deep."], "caution": "Some of these results are doubtful; see the notes after them.", "structure": {"cell": {"a": 6.661, "b": 6.606, "c": 6.738, "beta": 116.21}, "sites": [["Rh", "4e", 0.2288, -0.0001, 0.2133], ["Sb", "4e", 0.1552, 0.1378, 0.8252], ["Sb", "4e", 0.349, 0.6357, 0.1274]], "relaxed_in": "r²SCAN", "starting_structure": "a measured one from the Crystallography Open Database"}, "values": {"host_band_gap_eV": 0.12, "stable_charges": [1, 0], "transition_levels": [{"charges": "+1/0", "above_valence_band_eV": 0.11, "below_conduction_band_eV": 0.01, "kind": "shallow donor"}], "formation_energy_with_fermi_level_at_valence_band_top_eV": {"+1": 0.07, "0": 0.18}, "formation_energy_with_fermi_level_in_mid_gap_eV": 0.13, "growth_for_these_energies": {"favours_the_defect": "most", "chemical_potentials_from_elements_at_0_K_eV": {"Te": -0.41, "Sb": -0.26}, "in_equilibrium_with": ["solid RhSbTe from the Materials Project"]}}, "ground_state": {"method": "r²SCAN", "program": "our DFT code", "energy_above_hull_meV_per_atom": 0, "magnetic_order": "none"}, "notes_on_the_results": {"notes": ["Charges from +1 to −1 were calculated, in a supercell of 48 atoms whose images lie 9.7 Å apart. There, at one mean-value k-point, away from Γ, VASP relaxed eleven defect structures with PBEsol, and then, with r²SCAN, the best at each charge that the defect held. A relaxation stops, often at its first step in the second functional, once it is predicted to gain under 4 meV more in the first or 8 meV in the second, and that gain is counted. One that runs out of steps may have up to 50 meV left. The size correction (after Kumagai and Oba) uses a static permittivity of 32 to 35 by axis, from our DFT code's perturbation theory with r²SCAN. That functional gives this crystal a direct gap of only 0.18 eV, so the permittivity is a rough one, from a coarse k-mesh that avoids the points of high symmetry. Of two sites it is on the one that is lowest at a charge of +1, by 0.04 eV in PBEsol. Its other charges were started only there, and on another site its levels may differ.", "Aligned by the mean electrostatic potential, HSE06's valence-band top lies 0.16 eV below r²SCAN's, and its conduction-band bottom 0.11 eV below r²SCAN's, whose gap is 0.07 eV with the supercell's settings. Spin–orbit coupling is left out, and may narrow that gap by up to a few tenths of an eV. Unless it is said below, a deep level stays put while those edges move, so its depth changes by that edge's shift.", "The level (+1/0) is shallow: no deeper state of its electron was found by a search that began in PBEsol, and a hydrogen-like model with a calculated band mass of 0.51 free-electron masses binds it by under 0.01 eV.", "At a charge of +1, it has 3 Rh at 2.67 to 2.70 Å and 1 Sb at 2.91 Å, where Sb had 3 Rh at 2.69 Å and 1 Sb at 2.87 Å.", "With the Fermi level at the valence-band top, the formation energy is 0.62 eV at a charge of −1. By these runs that charge is never stable, and in a larger cell the defect may not keep it.", "The level (+1/0) lies so near the valence-band top that the charge +1 may not be stable. Only the nearest neighbours are listed, so longer bonds may be left out.", "The remaining notes are on the crystal's structure and ground state.", "In r²SCAN, a gap as narrow as this crystal's is often half the real one, or less."]}, "run_times": {"this_property": ["Our DFT code, r²SCAN single point, 2 runs (12 atoms): 11 s (32 k-points) and 26 s (144 k-points) on 4 vCPUs (AMD EPYC).", "Our DFT code, r²SCAN single point with band energies, 2 runs (12 atoms, 96 k-points): 9 s (bands at 56 k-points) and 18 s (bands at 155 k-points) on 16 vCPUs (AMD EPYC).", "Our DFT code, r²SCAN single point with band energies, 3 runs (12 atoms): from 13 s (72 k-points, bands at 4 k-points) to 20 s (96 k-points, bands at 20 k-points) on 4 vCPUs (AMD EPYC), summing to 51 s.", "Our DFT code, HSE06 single point with band energies, 3 runs (12 atoms, 64 k-points): from 4.1 min (bands at 5 k-points) to 5.5 min (bands at 7 k-points) on 16 vCPUs (AMD EPYC), summing to 14 min.", "Our DFT code, r²SCAN DFPT permittivity and Born charges with their ground state (12 atoms, 36 k-points): 4.1 min on 16 vCPUs (AMD EPYC).", "Our DFT code, r²SCAN DFPT Γ-point phonons with their ground state (12 atoms, 36 k-points): 15 min on 16 vCPUs (AMD EPYC).", "pydefect, finite-size charge corrections, 11 runs: 2 to 3 s each on 4 vCPUs, summing to 25 s.", "Its runs, timed or not, include those on the perfect crystal, and any on an element, but not those behind its hull of competing phases."]}}